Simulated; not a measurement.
{"formula": "Li6MgCl8", "space_group": "Fm-3m", "property": "phonon spectrum", "method": {"name": "harmonic phonons by finite displacements in r²SCAN", "program": "The DFT code for the forces and phonopy 4.13 for the interpolation, with our own scripts for the force constants and sums", "known_error": "In our tests of r²SCAN on insulators without moments, the highest optical frequency at Γ, without any longitudinal shift, was typically 1.3% from the measured one (91 crystals) and the entropy at 298 K 1.2% (62), with nine in ten within about 6 and 4%, but one soft polar mode was 30% too low."}, "notes": ["The force constants are from frozen waves at 6 distinct wavevectors, on a superlattice that is at least 20 Å across.", "The LO–TO splitting is from Born charges and ε∞ found by perturbation theory with r²SCAN.", "The sums over the modes are given whether or not the crystal survives to each temperature, and leave out anharmonicity and thermal expansion.", "An instability between the calculated wavevectors could be missed, as could a weak one to a uniform strain.", "The Debye temperature is that of a Debye spectrum with the same mean frequency, and can lie far from the usual one, which rests on the sound waves.", "The dispersion's lines are in the reciprocal axes of the conventional cell, and run from Γ up to the wave that doubles the primitive cell. A point with * is interpolated, which is least sure for the lowest branches, and can make a real mode imaginary. At ζ = 0 the longitudinal modes have their shift for that direction.", "The remaining notes are on the crystal's structure and ground state.", "The gap of a halide in r²SCAN is typically 25 to 35% too narrow, by our tests."], "values": {"has_imaginary_modes": false, "highest_frequency_cm-1": 399, "optical_frequencies_at_gamma_cm-1": [110, 110, 110, 116, 116, 116, 128, 128, 128, 128, 128, 128, 163, 163, 179, 179, 179, 186, 186, 186, 195, 195, 195, 198, 198, 210, 210, 210, 214, 214, 214, 218, 218, 218, 238, 252, 252, 252, 384, 384, 384, 399], "frequencies_at_zone_boundary_cm-1": {"L": [64, 64, 91, 91, 111, 113, 122, 122, 138, 138, 138, 147, 149, 159, 159, 165, 165, 172, 175, 176, 176, 176, 192, 192, 193, 193, 197, 197, 205, 205, 212, 212, 213, 228, 242, 242, 242, 265, 265, 301, 306, 327, 327, 375, 399], "X": [85, 85, 90, 90, 110, 114, 118, 118, 145, 145, 145, 149, 153, 154, 165, 165, 171, 180, 180, 180, 180, 180, 182, 182, 186, 187, 194, 203, 203, 204, 204, 205, 221, 221, 224, 240, 240, 252, 270, 312, 322, 335, 335, 342, 351]}, "dispersion_cm-1": {"(ζ, 0, 0)": {"ζ = 0": [0, 0, 0, 110, 110, 110, 116, 116, 116, 128, 128, 128, 128, 128, 128, 163, 163, 179, 179, 179, 186, 186, 192, 195, 195, 198, 198, 210, 210, 210, 213, 213, 213, 217, 218, 218, 238, 243, 251, 251, 369, 384, 384, 399, 399], "ζ = 1/2": [51, 51, 75, 106, 106, 110, 116, 116, 129, 135, 135, 136, 141, 145, 145, 159, 163, 180, 180, 185, 185, 186, 194, 194, 196, 197, 197, 199, 199, 204, 214, 214, 218, 218, 231, 232, 246, 248, 248, 256, 360, 360, 362, 372, 376], "ζ = 1": [85, 85, 90, 90, 110, 114, 118, 118, 145, 145, 145, 149, 153, 154, 165, 165, 171, 180, 180, 180, 180, 180, 182, 182, 186, 187, 194, 203, 203, 204, 204, 205, 221, 221, 224, 240, 240, 252, 270, 312, 322, 335, 335, 342, 351]}, "(ζ, ζ, 0)": {"ζ = 0": [0, 0, 0, 110, 110, 110, 116, 116, 116, 128, 128, 128, 128, 128, 128, 163, 163, 179, 179, 179, 186, 186, 192, 195, 195, 198, 198, 210, 210, 210, 213, 213, 213, 217, 218, 218, 238, 243, 251, 251, 369, 384, 384, 399, 399], "ζ = 1/2": [59, 74, 96, 100, 104, 106, 126, 126, 129, 131, 139, 143, 149, 149, 155, 164, 172, 173, 177, 178, 181, 186, 189, 191, 194, 196, 198, 199, 199, 203, 209, 214, 218, 228, 234, 234, 242, 262, 263, 276, 325, 333, 359, 362, 382], "ζ = 1": [85, 85, 90, 90, 110, 114, 118, 118, 145, 145, 145, 149, 153, 154, 165, 165, 171, 180, 180, 180, 180, 180, 182, 182, 186, 187, 194, 203, 203, 204, 204, 205, 221, 221, 224, 240, 240, 252, 270, 312, 322, 335, 335, 342, 351]}, "(ζ, ζ, ζ)": {"ζ = 0": [0, 0, 0, 110, 110, 110, 116, 116, 116, 128, 128, 128, 128, 128, 128, 163, 163, 179, 179, 179, 186, 186, 192, 195, 195, 198, 198, 210, 210, 210, 213, 213, 213, 217, 218, 218, 238, 243, 251, 251, 369, 384, 384, 399, 399], "ζ = 1/4*": [40, 40, 73, 104, 104, 110, 119, 119, 128, 131, 131, 133, 139, 143, 143, 162, 162, 176, 180, 180, 186, 189, 189, 197, 197, 197, 198, 198, 205, 205, 213, 215, 215, 227, 227, 232, 237, 249, 252, 252, 360, 361, 361, 379, 399], "ζ = 1/2": [64, 64, 91, 91, 111, 113, 122, 122, 138, 138, 138, 147, 149, 159, 159, 165, 165, 172, 175, 176, 176, 176, 192, 192, 193, 193, 197, 197, 205, 205, 212, 212, 213, 228, 242, 242, 242, 265, 265, 301, 306, 327, 327, 375, 399]}}, "density_of_states": {"bin_width_cm-1": 20, "percent_of_modes": [0, 0, 1, 2, 4, 7, 10, 8, 12, 18, 10, 7, 5, 3, 2, 1, 3, 3, 3, 1]}, "mean_frequency_cm-1": 194, "mean_frequency_by_element_cm-1": {"Li": 233, "Mg": 252, "Cl": 157}, "debye_temperature_of_the_mean_frequency_K": 372, "widest_gap_cm-1": 0, "zero_point_energy_meV_per_atom": 36.0, "vibrational_free_energy_meV_per_atom": {"50 K": 36, "100 K": 33, "200 K": 18, "298 K": -8, "600 K": -130, "1000 K": -350}, "vibrational_entropy_J_per_K_mol_atoms": {"50 K": 1.9, "100 K": 8.4, "200 K": 20.8, "298 K": 29.6, "600 K": 46.3, "1000 K": 58.9}, "isochoric_heat_capacity_J_per_K_mol_atoms": {"50 K": 5.0, "100 K": 14.0, "200 K": 21.0, "298 K": 23.0, "600 K": 24.4, "1000 K": 24.8}, "isochoric_specific_heat_at_298_K_J_per_g_K": 0.988, "mean_on_site_force_constant_N_per_m": {"Li": 24, "Mg": 105, "Cl": 58}, "rms_displacement_along_one_axis_at_298_K_Å": {"Li": 0.169, "Mg": 0.113, "Cl": 0.118}, "rms_displacement_along_one_axis_at_0_K_Å": {"Li": 0.107, "Mg": 0.06, "Cl": 0.059}}, "structure": {"cell": {"a": 10.269}, "sites": [["Li", "24d", 0, 0.25, 0.25], ["Mg", "4a", 0, 0, 0], ["Cl", "8c", 0.25, 0.25, 0.25], ["Cl", "24e", 0.2422, 0, 0]], "relaxed_in": "r²SCAN", "starting_structure": "a calculated one, made by putting other elements into a structure from the Materials Project or the Crystallography Open Database and relaxing it with the learned potential PET-OMat"}, "ground_state": {"method": "r²SCAN", "program": "dft", "energy_above_hull_meV_per_atom": 0, "magnetic_order": "none"}, "notes_on_the_results": {"notes": ["The optical frequencies at Γ are without the shift of the longitudinal modes, which takes none above the highest.", "The zone's boundary is listed only where a wave doubles the cell. The softest mode there has 83% of its kinetic energy on Cl and 11% on Mg, and moves the atoms mostly across the wavevector. Mg moves furthest.", "The spectrum has no gap wider than 6 cm⁻¹."]}, "run_times": {"this_property": ["r²SCAN single point, 7 runs (15 atoms, 4×4×4 k-mesh): 10 to 33 s each on 4 vCPUs (Intel Xeon), summing to 3.0 min.", "r²SCAN single point, 27 runs: from 6 s (30 atoms, 32 k-points) to 65 s (60 atoms, 16 k-points) on 16 vCPUs, summing to 11 min.", "r²SCAN DFPT permittivity and Born charges with their ground state (15 atoms, 4×4×4 k-mesh, further k-points of its own for the field's response): 5 s on 16 vCPUs (AMD EPYC).", "phonopy, phonon spectrum and thermal properties from given force constants (15 atoms): 4 s on 4 vCPUs (Intel Xeon).", "phonopy, phonon density of states from given force constants (15 atoms): 2 s on 4 vCPUs (Intel Xeon).", "phonopy, phonon dispersion from given force constants (15 atoms): 2 s on 4 vCPUs (Intel Xeon).", "Together these used 3.3 vCPU-hours."]}}